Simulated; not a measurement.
{"material": "amorphous SiO₂/largely crystalline HfO₂ with an oxide layer of 50% Al and 50% Bi", "family": "dipole layers between amorphous silica and largely crystalline hafnia", "design": {"dopant": "Bi", "codopant": "Al", "share": 50}, "added_cations_1e14_per_cm2": {"Al": 3.63, "Bi": 3.63}, "method": "Learned potentials made this structure. NEP89 quenched the two films, and PET-MAD relaxed them, and then, with every mass set to 25 u, melted the middle of the stack at 5000 K, held it at 3200 K for 4.5 ps, cooled it to 1400 K in 9 ps and then to 100 K, and relaxed it. r²SCAN at 500 eV (PAW, Γ point, dipole correction) then relaxed it for up to 12 steps, towards 0.12 eV/Å. Atoms tagged 0 stayed where the potentials put them, and those tagged 2 moved as one body. The undoped stacks' and crystalline oxides' values were calculated beforehand in the DFT code, with the same PAW files. A threshold shift is the vacuum step of a blank, which is the same stack with a layer of HfO₂, less this stack's.", "check_against_measurements": "This method missed its check: for six elements, differences between mean shifts were 0.32 V off, where 0.25 was allowed and predicting no change gives 0.44. That supports a large change's direction, and not its size. The other quantities are unchecked. Measured with Al alone, in other stacks: +40 mV for each 10¹⁴/cm² (Suarez-Segovia et al., IEEE Electron Device Letters), and +0.12 V for 0.56 nm of its oxide (Zheng et al., IEEE Transactions on Electron Devices, 2022). No measured shift was compared for Bi.", "limits": "There is no silicon channel, gate metal or fixed charge, and the layer was put at the interface by hand. The potentials have no explicit long-range electrostatics. PET-MAD's energies favour large dipoles more than r²SCAN's do, so it probably exaggerates differences between layers. The slab's free faces can set its gap. The melt's height is fixed by an assumed volume for each oxide, which the added thickness mostly repeats.", "note": "This is one small glass. Its step scatters from glass to glass by 0.6 to 1.2 V, depending on the layer, so only the mean of many is a prediction. A state's shares are as the DFT code divides it among the atoms, and another division would give other shares.", "zero_of_the_shifts": "The blank only adds HfO₂ to HfO₂, which should shift nothing, yet its vacuum step lies 0.26 ± 0.05 V from that of the stack with no layer, for an unknown cause. So the zero of these shifts is unsure by about that much, and those from the blank were mostly more negative than the measured ones.", "threshold_shift_of_all_cells_V": {"mean": -0.333, "standard_error": 0.073, "cells": 126, "mean_from_the_stack_with_no_layer": -0.07}, "r2SCAN": {"vacuum_step_hafnia_less_silica_eV": -0.7, "slab_gap_eV": 4.134, "highest_filled_state_shares": {"Si": 0.01, "O": 0.95, "Hf": 0.04, "Bi": 0.01, "Al": 0.0}, "lowest_empty_state_shares": {"Si": 0.01, "O": 0.44, "Hf": 0.07, "Bi": 0.48, "Al": 0.0}, "threshold_shift_V": 0.304, "largest_force_left_eV_per_angstrom": 0.104, "dopants": {"Al": {"effective_coordination_number": 4.07, "oxygen_bond_angstrom": 1.77, "share_of_its_oxygens_on_Si": 0.65, "share_of_its_oxygens_on_Hf": 0.41}, "Bi": {"effective_coordination_number": 3.97, "oxygen_bond_angstrom": 2.204, "share_of_its_oxygens_on_Si": 0.46, "share_of_its_oxygens_on_Hf": 0.46}}, "Si_O_Si_bridges": 38, "oxygens_on_one_Si": 21, "O_O_bonds": 0}, "structure_from_the_learned_potentials": {"cell_angstrom": [10.5, 10.5, 30.0], "elements": "Si O O Si Si Si Si O O Si Si O Si O O O O O O Si O O Si O O O O Si O Si O Si O O O O O O Si O O O Si O Si O Si Si O Si O Si Si O O Si O O O O O O O Si O Si O O O O O O O O O O Hf O O O O O O Hf Hf O Hf Hf Hf Hf O Hf O O Hf Hf Hf O O O O O O Hf Hf O O O O O O O Hf O O Hf O O O O O Hf O Hf O O O O O O O Hf O Hf O Hf Hf O O O Hf O Hf Hf Bi Al Al O Al O O O Bi O O O Bi O O O O O Bi Al", "tags": "11100111110010101000110110011010100010101011100001110010100110110111010111121121121111111211121121112122112111212211122121112212122112112111221111111111111111111111", "positions_angstrom": [[9.338, 3.217, 11.711], [4.442, 4.487, 10.59], [4.175, 0.621, 12.562], [3.596, 3.694, 6.636], [5.059, 10.08, 8.456], [6.51, 5.987, 13.869], [0.532, 0.709, 16.066], [10.032, 1.79, 11.388], [8.73, 3.13, 13.174], [3.98, 8.01, 14.03], [6.963, 6.134, 8.223], [6.933, 4.547, 8.514], [0.236, 0.373, 11.136], [4.485, 0.013, 5.245], [7.827, 6.332, 14.754], [4.47, 0.942, 7.76], [1.841, 0.305, 11.109], [0.477, 1.61, 7.903], [4.698, 9.013, 7.308], [1.615, 8.083, 7.095], [4.337, 7.003, 10.571], [10.333, 5.878, 9.358], [4.222, 6.594, 6.589], [0.002, 4.341, 11.468], [8.144, 3.587, 10.684], [10.227, 4.294, 7.245], [6.672, 10.283, 8.622], [2.404, 2.628, 14.39], [1.638, 1.786, 15.554], [5.058, 1.201, 6.242], [7.415, 2.38, 16.008], [3.952, 9.093, 5.844], [10.078, 10.38, 9.737], [4.401, 7.62, 5.308], [2.312, 8.982, 5.886], [0.42, 6.954, 7.022], [4.023, 2.366, 14.641], [8.428, 6.353, 7.521], [4.357, 3.194, 9.677], [5.656, 6.439, 7.331], [10.295, 9.836, 12.321], [4.059, 3.789, 8.183], [2.976, 1.303, 11.745], [3.373, 2.157, 10.425], [7.226, 3.248, 9.412], [4.502, 2.638, 5.792], [7.608, 0.792, 7.723], [0.862, 3.185, 7.72], [8.03, 2.126, 8.595], [7.24, 7.221, 11.231], [8.024, 7.762, 18.437], [0.839, 4.894, 10.191], [9.959, 5.845, 7.761], [2.048, 3.235, 6.62], [8.737, 7.719, 11.642], [10.395, 0.1, 8.157], [7.053, 6.904, 9.661], [1.39, 3.783, 9.147], [3.802, 5.15, 5.987], [4.41, 9.755, 9.864], [9.8, 7.515, 16.632], [8.996, 0.065, 7.294], [0.285, 0.87, 17.691], [3.663, 5.723, 11.227], [0.916, 9.347, 7.896], [9.856, 0.892, 19.068], [5.831, 2.53, 9.766], [6.338, 8.573, 11.618], [6.688, 1.162, 6.407], [2.061, 5.738, 10.793], [2.917, 7.122, 7.504], [6.798, 6.055, 12.26], [4.128, 3.03, 20.427], [1.271, 3.77, 20.218], [9.131, 9.984, 19.816], [6.668, 0.474, 24.755], [5.55, 3.366, 15.765], [8.253, 9.044, 14.358], [8.598, 6.251, 23.114], [8.283, 0.977, 18.212], [5.249, 0.736, 16.058], [9.862, 4.21, 22.373], [6.09, 9.884, 18.091], [9.937, 7.874, 18.897], [2.29, 9.53, 19.582], [7.49, 4.623, 19.499], [1.299, 7.835, 16.131], [7.556, 2.975, 18.361], [0.112, 2.613, 21.47], [5.195, 6.051, 23.624], [9.021, 7.699, 20.976], [5.559, 2.456, 21.764], [3.367, 0.578, 20.513], [3.508, 9.642, 23.582], [7.016, 10.404, 19.72], [10.267, 6.194, 21.749], [7.534, 7.829, 22.408], [5.322, 2.865, 17.802], [2.588, 3.674, 17.989], [5.334, 7.103, 14.247], [6.58, 5.052, 24.598], [6.525, 1.888, 19.919], [0.3, 7.752, 22.878], [5.428, 10.093, 23.564], [4.887, 7.378, 20.239], [6.444, 8.697, 20.735], [7.342, 2.917, 22.665], [5.936, 6.45, 21.782], [9.448, 2.349, 19.789], [3.371, 8.235, 21.233], [1.92, 2.714, 22.499], [0.828, 8.399, 20.434], [2.672, 0.786, 22.327], [5.993, 8.121, 23.734], [9.644, 1.207, 15.338], [7.232, 5.995, 18.161], [3.492, 5.738, 19.833], [6.313, 0.506, 21.947], [4.554, 4.338, 22.601], [4.136, 4.959, 15.95], [3.441, 6.782, 24.126], [2.918, 4.429, 21.377], [6.976, 4.563, 16.859], [3.695, 2.19, 18.673], [8.476, 9.508, 23.026], [9.82, 1.042, 22.47], [2.682, 7.108, 14.57], [8.832, 2.638, 24.704], [10.304, 5.962, 19.536], [1.768, 5.877, 22.092], [4.388, 1.528, 23.151], [0.634, 4.454, 18.414], [9.504, 3.736, 17.592], [8.11, 1.167, 23.585], [4.022, 8.741, 18.983], [10.144, 9.511, 21.759], [8.234, 4.294, 23.799], [3.082, 0.374, 17.906], [0.726, 0.637, 20.202], [6.534, 0.54, 13.933], [2.391, 7.91, 22.882], [1.386, 9.841, 22.63], [4.363, 9.582, 17.102], [3.502, 5.805, 17.681], [9.187, 3.374, 15.214], [3.175, 5.377, 14.429], [4.574, 8.607, 11.132], [5.38, 6.543, 18.369], [4.766, 0.592, 14.255], [3.717, 5.483, 12.809], [1.015, 9.744, 15.614], [2.116, 2.158, 12.867], [7.813, 10.045, 12.549], [3.344, 7.688, 16.873], [3.598, 8.498, 12.57], [0.056, 7.365, 14.218], [0.305, 7.766, 12.188], [4.169, 9.39, 14.915], [1.953, 4.154, 14.58], [1.483, 5.925, 17.28], [6.111, 4.465, 14.223], [1.144, 8.693, 18.039], [7.463, 0.179, 15.98], [8.992, 7.585, 15.018]]}, "structure_after_r2SCAN": {"cell_angstrom": [10.5, 10.5, 30.0], "elements": "Si O O Si Si Si Si O O Si Si O Si O O O O O O Si O O Si O O O O Si O Si O Si O O O O O O Si O O O Si O Si O Si Si O Si O Si Si O O Si O O O O O O O Si O Si O O O O O O O O O O Hf O O O O O O Hf Hf O Hf Hf Hf Hf O Hf O O Hf Hf Hf O O O O O O Hf Hf O O O O O O O Hf O O Hf O O O O O Hf O Hf O O O O O O O Hf O Hf O Hf Hf O O O Hf O Hf Hf Bi Al Al O Al O O O Bi O O O Bi O O O O O Bi Al", "tags": "11100111110010101000110110011010100010101011100001110010100110110111010111121121121111111211121121112122112111212211122121112212122112112111221111111111111111111111", "positions_angstrom": [[9.264, 3.331, 11.681], [4.448, 4.591, 10.618], [3.954, 0.959, 12.573], [3.596, 3.694, 6.636], [5.059, 10.08, 8.456], [6.307, 6.29, 13.893], [0.162, 1.203, 16.0], [9.818, 1.843, 11.366], [8.628, 3.341, 13.128], [3.85, 8.382, 14.035], [6.963, 6.134, 8.223], [6.933, 4.547, 8.514], [0.094, 0.467, 11.126], [4.485, 0.013, 5.245], [7.657, 6.629, 14.751], [4.47, 0.942, 7.76], [1.693, 0.496, 11.109], [0.477, 1.61, 7.903], [4.698, 9.013, 7.308], [1.615, 8.083, 7.095], [4.261, 7.129, 10.546], [10.329, 5.894, 9.348], [4.222, 6.594, 6.589], [-0.014, 4.376, 11.441], [8.104, 3.708, 10.637], [10.227, 4.294, 7.245], [6.672, 10.283, 8.622], [2.048, 3.063, 14.244], [1.19, 2.329, 15.427], [5.058, 1.201, 6.242], [7.049, 2.854, 16.024], [3.952, 9.093, 5.844], [10.028, 10.394, 9.724], [4.401, 7.62, 5.308], [2.312, 8.982, 5.886], [0.42, 6.954, 7.022], [3.649, 2.809, 14.553], [8.428, 6.353, 7.521], [4.348, 3.288, 9.702], [5.656, 6.439, 7.331], [10.147, 9.949, 12.315], [4.059, 3.789, 8.183], [2.763, 1.564, 11.718], [3.269, 2.318, 10.389], [7.206, 3.252, 9.399], [4.502, 2.638, 5.792], [7.608, 0.792, 7.723], [0.862, 3.185, 7.72], [8.03, 2.126, 8.595], [7.178, 7.354, 11.209], [7.601, 8.36, 18.282], [0.838, 4.915, 10.172], [9.959, 5.845, 7.761], [2.048, 3.235, 6.62], [8.684, 7.765, 11.631], [10.395, 0.1, 8.157], [7.01, 6.936, 9.655], [1.39, 3.783, 9.147], [3.802, 5.15, 5.987], [4.353, 9.85, 9.845], [9.497, 8.05, 16.618], [8.996, 0.065, 7.294], [-0.126, 1.368, 17.626], [3.633, 5.835, 11.215], [0.916, 9.347, 7.896], [9.439, 1.483, 19.005], [5.803, 2.571, 9.81], [6.309, 8.745, 11.535], [6.688, 1.162, 6.407], [2.047, 5.773, 10.761], [2.917, 7.122, 7.504], [6.62, 6.287, 12.291], [3.646, 3.654, 20.378], [0.782, 4.416, 20.161], [8.692, 10.594, 19.772], [6.186, 1.116, 24.684], [5.134, 3.715, 15.772], [7.979, 9.377, 14.343], [8.116, 6.893, 23.044], [7.872, 1.561, 18.162], [4.927, 1.313, 15.968], [9.38, 4.852, 22.303], [5.656, 10.54, 18.087], [9.51, 8.502, 18.796], [1.846, 10.108, 19.512], [7.141, 5.228, 19.492], [1.015, 8.333, 16.074], [7.161, 3.562, 18.358], [-0.374, 3.266, 21.415], [4.714, 6.693, 23.554], [8.539, 8.323, 20.906], [5.075, 3.114, 21.708], [2.91, 1.194, 20.443], [3.026, 10.284, 23.512], [6.581, 11.042, 19.712], [9.782, 6.839, 21.677], [7.052, 8.471, 22.338], [4.844, 3.343, 17.788], [2.143, 4.228, 17.951], [5.189, 7.458, 14.296], [6.098, 5.694, 24.528], [6.104, 2.531, 19.892], [-0.182, 8.394, 22.808], [4.946, 10.735, 23.494], [4.43, 7.988, 20.172], [5.972, 9.326, 20.672], [6.86, 3.559, 22.594], [5.462, 7.077, 21.716], [8.998, 2.941, 19.717], [2.894, 8.833, 21.156], [1.438, 3.356, 22.429], [0.349, 9.04, 20.371], [2.19, 1.428, 22.257], [5.512, 8.763, 23.664], [9.231, 1.627, 15.311], [6.844, 6.552, 18.116], [3.031, 6.34, 19.758], [5.831, 1.148, 21.877], [4.072, 4.98, 22.531], [3.766, 5.376, 15.898], [2.959, 7.424, 24.056], [2.431, 5.066, 21.314], [6.499, 5.049, 16.921], [3.209, 2.736, 18.662], [7.994, 10.15, 22.955], [9.338, 1.684, 22.399], [2.489, 7.525, 14.489], [8.351, 3.28, 24.634], [9.87, 6.608, 19.434], [1.287, 6.519, 22.022], [3.906, 2.17, 23.08], [0.224, 5.092, 18.34], [9.121, 4.34, 17.526], [7.628, 1.808, 23.515], [3.596, 9.34, 18.913], [9.666, 10.142, 21.708], [7.752, 4.935, 23.729], [2.666, 0.946, 17.802], [0.295, 1.266, 20.119], [6.314, 0.905, 13.89], [1.909, 8.552, 22.812], [0.905, 10.483, 22.56], [3.981, 10.154, 17.058], [3.159, 6.307, 17.61], [8.768, 3.847, 15.151], [2.893, 5.773, 14.35], [4.534, 8.718, 11.101], [4.993, 7.09, 18.362], [4.538, 1.001, 14.207], [3.655, 5.748, 12.813], [0.732, 10.262, 15.568], [1.837, 2.472, 12.746], [7.604, 10.344, 12.552], [3.027, 8.205, 16.82], [3.586, 8.804, 12.533], [-0.16, 7.716, 14.261], [0.19, 7.906, 12.21], [4.009, 9.786, 14.896], [1.611, 4.606, 14.336], [1.156, 6.471, 17.171], [5.92, 4.778, 14.282], [0.801, 9.208, 17.98], [7.171, 0.651, 15.982], [8.745, 7.953, 15.004]]}, "run_times": ["melt and quench of 2 cells with the learned potential PET-MAD, 64 runs (164 atoms): 3,528 to 5,524 s each on 4 vCPUs (AMD EPYC).", "r²SCAN relaxation, 128 runs (164 atoms): 132 to 892 s each on 16 vCPUs (AMD EPYC, Intel Xeon).", "HSE06 single point, 4 runs (164 atoms): 434 to 742 s each on 16 vCPUs (AMD EPYC, Intel Xeon)."]}